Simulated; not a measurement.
{"formula": "RbCl", "space_group": "Fm-3m", "property": "the elastic constants, and the bulk, shear and Young's moduli", "method": {"name": "small strains, starting from the crystal as relaxed in BEEF-vdW", "program": "VASP 6.6.1", "run_in": "BEEF-vdW", "as_run": ["VASP strained the relaxed crystal, in BEEF-vdW."], "in_general": "The cell is strained slightly along each independent direction, its atoms are relaxed, and the elastic constants are read from the stresses, in the ground state's own method and magnetic order. The moduli are Hill's means for a dense polycrystal at 0 K. They say how a perfect crystal gives at first, and nothing of when it yields or breaks. Our DFT code, VASP or ABINIT gives the forces and stresses, and our own scripts fit the constants to them. Outside our DFT code they also relax the atoms, and they correct VASP's stress for its cutoff."}, "notes": ["VASP strained the relaxed crystal, in BEEF-vdW."], "values": {"bulk_modulus_in_GPa": 14, "shear_modulus_in_GPa": 8, "Young's_modulus_in_GPa": 19}, "structure": {"cell": {"a": 6.764}, "sites": [["Rb", "4a", 0, 0, 0], ["Cl", "4b", 0.5, 0.5, 0.5]], "relaxed_in": "BEEF-vdW", "starting_structure": "a measured one from the Crystallography Open Database"}, "notes_on_the_results": {"notes": ["Elastic constants in GPa (atoms relaxed under strains of about 1%): C₁₁ = 32.6, C₁₂ = 4.8, C₄₄ = 5.0.", "A polycrystal, by Hill's mean: bulk modulus 14.1 GPa, shear modulus 7.6 GPa, Young's modulus 19.4 GPa, Poisson's ratio 0.27."]}, "run_times": {"this_calculation": ["The learned potential PET-OMat, finite-difference Hessian to precondition DFT's relaxation, 2 runs (2 atoms): 1 s each on 4 vCPUs (AMD EPYC).", "VASP, BEEF-vdW relaxation in a fixed cell for the elastic constants, 2 runs (2 atoms, 6×6×6 k-mesh, 1 step): 24 to 36 s each on 16 vCPUs.", "Together these used 16 vCPU-minutes."]}}